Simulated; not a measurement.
{"formula": "Pb5Zr4TiO15", "space_group": "P1", "property": "surface energy and band edges", "of": {"face": "(0 1 4)", "terminations": ["O, with PbO9 at 0.17 Å beneath it as cut", "Zr8Ti2O20, with 9 Pb at 1.76 Å beneath it as cut"]}, "method": {"name": "r²SCAN on a slab", "program": "dft"}, "notes": ["The slab's two sides differ, so its energy and stress are their means, and any pair of numbers is in the order of the terminations.", "The slab is bare and stoichiometric. A learned potential (PET-OMat) chose its cut.", "The values leave out spin–orbit coupling.", "The remaining notes are on the crystal's structure and ground state.", "In a wide-gap oxide of Ti, V, Nb, Ta, Mo or W, the gap in r²SCAN is typically 0 to 15% below the measured edge of absorption, by our tests."], "caution": "Some of these results are doubtful; see the notes after them.", "values": {"mean_surface_energy_J_per_m2": null, "ionisation_energy_eV": null, "electron_affinity_eV": null}, "structure": {"cell": {"a": 5.825, "b": 5.89, "c": 24.029, "alpha": 83.4, "beta": 90.34, "gamma": 59.96}, "sites": [["Pb", "1a", 0, 0, 0], ["Pb", "1a", 0.0568, 0.8181, 0.2904], ["Pb", "1a", 0.1704, 0.603, 0.5921], ["Pb", "1a", 0.2829, 0.4014, 0.898], ["Pb", "1a", 0.3825, 0.2033, 0.1925], ["Pb", "1a", 0.4654, 0.0055, 0.4911], ["Pb", "1a", 0.5763, 0.8034, 0.795], ["Pb", "1a", 0.6695, 0.6128, 0.0954], ["Pb", "1a", 0.7619, 0.404, 0.3856], ["Pb", "1a", 0.8738, 0.2029, 0.6939], ["Zr", "1a", 0.0475, 0.8492, 0.1472], ["Zr", "1a", 0.146, 0.6434, 0.4446], ["Zr", "1a", 0.252, 0.4439, 0.7493], ["Zr", "1a", 0.4387, 0.0493, 0.3431], ["Zr", "1a", 0.5507, 0.8425, 0.6476], ["Zr", "1a", 0.6589, 0.6446, 0.9517], ["Zr", "1a", 0.8461, 0.2439, 0.5459], ["Zr", "1a", 0.9531, 0.0431, 0.8506], ["Ti", "1a", 0.3514, 0.2534, 0.0488], ["Ti", "1a", 0.7457, 0.4535, 0.2441], ["O", "1a", 0.0075, 0.3999, 0.0098], ["O", "1a", 0.0494, 0.4025, 0.5046], ["O", "1a", 0.0565, 0.9001, 0.5018], ["O", "1a", 0.0794, 0.7062, 0.805], ["O", "1a", 0.1003, 0.2053, 0.2906], ["O", "1a", 0.1144, 0.1938, 0.7932], ["O", "1a", 0.1838, 0.0029, 0.6066], ["O", "1a", 0.2332, 0.0059, 0.1021], ["O", "1a", 0.236, 0.4917, 0.1025], ["O", "1a", 0.2819, 0.2985, 0.4009], ["O", "1a", 0.3147, 0.7889, 0.3877], ["O", "1a", 0.3374, 0.7839, 0.8954], ["O", "1a", 0.4074, 0.5973, 0.2025], ["O", "1a", 0.4556, 0.6014, 0.708], ["O", "1a", 0.4641, 0.0968, 0.7056], ["O", "1a", 0.4781, 0.9216, 0.0047], ["O", "1a", 0.5013, 0.4023, 0.0004], ["O", "1a", 0.5312, 0.3875, 0.4886], ["O", "1a", 0.5855, 0.2047, 0.8101], ["O", "1a", 0.6295, 0.2122, 0.2991], ["O", "1a", 0.6346, 0.6964, 0.2961], ["O", "1a", 0.6763, 0.5018, 0.603], ["O", "1a", 0.712, 0.9907, 0.5895], ["O", "1a", 0.707, 1.0014, 0.0952], ["O", "1a", 0.7881, 0.8005, 0.3994], ["O", "1a", 0.8536, 0.7967, 0.9083], ["O", "1a", 0.8512, 0.2954, 0.9095], ["O", "1a", 0.8807, 0.1157, 0.2015], ["O", "1a", 0.9049, 0.5947, 0.1955], ["O", "1a", 0.9396, 0.5856, 0.6906]], "relaxed_in": "r²SCAN", "starting_structure": "a calculated one from the Materials Project", "slab": {"atoms": 250, "thickness_A": 20.7, "surface_cell": {"a": 5.82, "b": 29.33, "gamma": 89.4}}}, "ground_state": {"method": "r²SCAN", "program": "dft", "energy_above_hull_meV_per_atom": 35, "magnetic_order": "none"}, "notes_on_the_results": {"notes": ["As cut, the slab has an electric field inside, from a polar cut or from charge that passes between its sides, and it wasn't relaxed. Another termination of this face needn't have one. Such a field tilts a slab's levels, and makes its energy depend on its thickness. So its figures are unreliable, and none is given as a value.", "The cut breaks 4.7 Zr–O (2.01 to 2.04 Å), 2.9 Pb–O (2.73 to 2.77 Å) and 1.2 Ti–O (1.88 to 1.89 Å) bonds per nm², besides 4.7 Pb–O (2.80 to 3.09 Å) contacts, for the two new faces together."], "on_the_method": {"known_error": "None applies, since it gives no value."}}, "run_times": {"this_property": ["The learned potential PET-OMat, first guess at the structure, which DFT may not use (50 atoms): 18 s on 4 vCPUs (AMD EPYC).", "The learned potential PET-OMat, screening and relaxations of candidate slabs, 11 runs: from 11 s (at most 128 atoms) to 24 min (at most 200 atoms, 20 faces) on 16 vCPUs, summing to 54 min.", "r²SCAN single point, 24 runs: from 33 s (50 atoms, 24 k-points) to 17 min (100 atoms, 100 k-points, cell with vacuum) on 16 vCPUs, summing to 2.2 h.", "r²SCAN single point, 10 runs (cell with vacuum): from 13 min (250 atoms, 20 k-points) to 40 min (300 atoms, 18 k-points) on 32 vCPUs (Intel Xeon), summing to 4.3 h.", "r²SCAN single point with band energies (50 atoms, 16 k-points, bands at 1 k-point): 48 s on 16 vCPUs (Intel Xeon).", "HSE06 single point with band energies (50 atoms, 16 k-points, bands at 4 k-points): 2.1 min on 32 vCPUs (Intel Xeon).", "Together these used 187 vCPU-hours.", "These runs were for 11 cuts of its faces together."]}}